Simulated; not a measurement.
{"formula": "BaRuO3", "space_group": "P6_3/mmc", "property": "relaxed structure and formation energy", "method": {"name": "r²SCAN", "program": "dft", "known_error": "On oxides and halides in our tests, it missed measured formation enthalpies by 0.07 eV per atom and volumes by 1% on average. Its competing phases and elements may have used any of our builds. Put on one zero, their energies agreed within 0.13 meV per atom in nine of ten, but about one magnetic run in fifty ended in another state."}, "notes": ["A learned potential took the relaxation's first steps, and DFT finished it. No distortion of lower symmetry was looked for, except any that an order of spins or orbitals brings, so the crystal may be unstable against one.", "The hull is built from a list of measured and predicted phases of these elements, in the same method. Most of those were relaxed by a learned potential and then loosely by DFT, which in a few left the potential's cell as it was.", "In our tests the cohesive energies of 22 transition metals missed by 0.4 eV per atom on average, and a compound carries its elements' errors in proportion.", "The states at the Fermi level are averaged over about 0.1 eV.", "A label such as Ba1 counts that element's sites, in the structure's order.", "The formation energy is relative to bcc Ba, hcp Ru and O₂ molecules.", "The relaxed crystal is itself among the listed phases, one from the Materials Project.", "Without a U, r²SCAN can turn an insulating oxide or halide with moments into a metal.", "The calculation leaves out spin–orbit coupling, which is strong on Ru, and can change or remove the moments, and with them the order and any gap.", "r²SCAN can give a metal moments that are too large, or that the real one lacks, and can choose the wrong order."], "caution": "Some of these results are doubtful; see the notes after them.", "structure": {"cell": {"a": 5.748, "c": 9.539}, "sites": [["Ba", "2a", 0, 0, 0], ["Ba", "2c", "1/3", "2/3", 0.25], ["Ru", "4f", "1/3", "2/3", 0.6152], ["O", "6g", 0.5, 0, 0], ["O", "6h", 0.821, 0.642, 0.25]], "relaxed_in": "r²SCAN", "before_relaxation": {"source": "a calculated one from the Materials Project", "space_group": "P6_3/mmc", "cell": {"a": 5.782, "c": 9.633}, "sites": [["Ba", "2a", 0, 0, 0], ["Ba", "2c", "1/3", "2/3", 0.25], ["Ru", "4f", "1/3", "2/3", 0.6127], ["O", "6g", 0.5, 0, 0], ["O", "6h", 0.8181, 0.6362, 0.25]]}}, "values": {"formation_energy_eV_per_atom": -2.047, "energy_above_hull_meV_per_atom": 0, "cohesive_energy_eV_per_atom": 5.42, "band_gap_eV": 0.0, "states_at_fermi_level_per_eV_per_atom": 0.33, "unenhanced_sommerfeld_coefficient_mJ_per_K2_per_mol_of_atoms": 0.78, "density_g_per_cm3": 6.97, "volume_Å3_per_atom": 13.65, "magnetic_order": "antiferromagnetic", "kind_of_order_is_decided_in_this_method": true, "net_moment_μB_per_formula_unit": 0.0, "dimensions_of_bonding": 3, "is_polar": false, "nearest_neighbours_Å": {"Ru–O": 1.99, "Ba–O": 2.87}, "neighbours": {"Ba1": "12 O (6 at 2.87 and 6 at 2.98 Å) [BaO₁₂ cuboctahedron]", "Ba2": "12 O (6 at 2.88 and 6 at 2.91 Å) [BaO₁₂ anticuboctahedron]", "Ru": "6 O (3 at 1.99 and 3 at 2.00 Å) [RuO₆ octahedron, angles 83 to 92°]", "O1": "2 Ru at 1.99 Å (180° apart) and 4 Ba (2 at 2.87 and 2 at 2.91 Å)", "O2": "2 Ru at 2.00 Å (80° apart) and 4 Ba (2 at 2.88 and 2 at 2.98 Å)"}, "shortest_distances_of_other_pairs_Å": {"Ru–Ru": 2.57, "Ba–Ru": 3.48}, "lowest_mixture_of_other_formulas": [{"formula": "Ba4Ru3O10", "space_group": "Cmce", "share_of_atoms": 0.85, "formation_energy_eV_per_atom": -2.164, "structure_is_from": "the Materials Project"}, {"formula": "RuO2", "space_group": "P4_2/mnm", "share_of_atoms": 0.15, "formation_energy_eV_per_atom": -1.193, "structure_is_from": "the Materials Project"}], "energy_above_that_mixture_meV_per_atom": -29}, "measured": ["Measurements find no magnetic order (quoted by Dasari et al., arXiv:1511.01371, 2015).", "The measured mean linear thermal expansion is 15.2 × 10⁻⁶/K, from 323 to 873 K, by synchrotron X-ray powder diffraction (Kayser et al., 2017).", "Measured on BaRuO3 (3C cubic perovskite, Pm-3m): saturation moment per atom 0.16 μB.", "Measured on BaRuO3 (R-3m): volume 13.78 Å³/atom (diffraction)."], "notes_on_the_results": {"notes": ["Through its 12 O, Ba1 shares faces with 8 Ba and 6 Ru, and corners with 6 Ba and 6 Ru. Through its 12 O, Ba2 shares faces with 6 Ba and 8 Ru, and corners with 12 Ba. Through its 6 O, Ru shares faces with 7 Ba and 1 Ru, and corners with 3 Ba and 3 Ru (Ru–O–Ru 180°).", "Another structure of this formula, one from the Materials Project in space group R-3m, lies 4 meV per atom above the crystal, which counts as a tie, and has nearly the same volume.", "The Ru ions lie on a symmetry axis and, by a rough count from the net moment, may have their d level partly filled, and no run started from a Jahn–Teller distortion that alternates from ion to ion. So r²SCAN could have missed a gap that needs such a distortion, or an order of the orbitals or charges."]}, "run_times": {"relaxation_and_ground_state": ["r²SCAN single point, 6 runs: from 7 s (20 atoms, 48 k-points, spin-polarised) to 2.4 min (80 atoms, 48 k-points, spin-polarised, light settings) on 4 vCPUs, summing to 3.9 min.", "r²SCAN single point, 4 runs (spin-polarised): from 11 s (20 atoms, 405 k-points) to 28 s (40 atoms, 72 k-points, light settings) on 16 vCPUs, summing to 78 s.", "r²SCAN single point, 2 runs (spin-polarised): 3 s (20 atoms, 486 k-points) and 4 s (40 atoms, 72 k-points, light settings) on one H100 GPU.", "r²SCAN relaxation (20 atoms, 196 k-points, spin-polarised, 9 steps): 5 s on one H100 GPU.", "r²SCAN relaxation (20 atoms, 196 k-points, spin-polarised, 5 steps): 48 s on 4 vCPUs (AMD EPYC 9R45).", "r²SCAN relaxation (20 atoms, 196 k-points, 8 steps): 16 s on 16 vCPUs (Intel Xeon).", "r²SCAN single point, 3 runs (20 atoms, 144 k-points, spin-polarised, light settings): 47 s to 8.4 min each on 4 vCPUs, summing to 10 min.", "r²SCAN relaxation (20 atoms, 196 k-points, spin-polarised, 6 steps): 4.2 min on 4 vCPUs (AMD EPYC 9R45).", "r²SCAN single point with band energies (20 atoms, 486 k-points, bands at 130 k-points, spin-polarised): 4.4 min on 4 vCPUs (Intel Xeon 6975P-C).", "Together these used 2.0 vCPU-hours and 12 s of an H100."]}}